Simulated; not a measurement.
{"formula": "ThMgIr2H6", "space_group": "R-3m", "property": "electric field gradients and quadrupole couplings", "method": {"name": "r²SCAN", "program": "dft", "known_error": "These runs use's own PAW data, which differ from the ground state's."}, "notes": ["The gradients are for atoms at rest. Vzz is the tensor's principal value of largest size. A coupling is the size of eQVzz/h, for the isotope's tabulated quadrupole moment Q (Stone, IAEA, INDC(NDS)-0833, 2021).", "Spin–orbit coupling is left out, which can move the gradients at and beside Th and Ir. In our tests it moved some heavy elements' by next to nothing, and Bi's in Bi₂Se₃ by over half.", "We haven't compared a gradient at Th with measurement, so the known error doesn't cover it.", "Our tests had no ²H.", "The remaining notes are on the crystal's structure and ground state.", "With spin–orbit coupling a gap in r²SCAN is usually too narrow, so it needn't be nearer the real one than the gap without."], "values": {"sites": {"Th": {"Vzz_1e21_V_per_m2": -27.9, "asymmetry": 0.0, "isotope": "229Th", "quadrupole_coupling_size_MHz": 2098, "highest_NQR_line_MHz": 629}, "Mg": {"Vzz_1e21_V_per_m2": 2.39, "asymmetry": 0.0, "isotope": "25Mg", "quadrupole_coupling_size_MHz": 11.5, "highest_NQR_line_MHz": 3.46}, "Ir": {"Vzz_1e21_V_per_m2": -4.56, "asymmetry": 0.0, "Vzz_axis": "along c", "isotope": "191Ir", "quadrupole_coupling_size_MHz": 90.0, "highest_NQR_line_MHz": 45.0}, "H": {"Vzz_1e21_V_per_m2": 1.05, "asymmetry": 0.15, "isotope": "2H", "quadrupole_coupling_size_MHz": 0.073, "highest_NQR_line_MHz": 0.057}}}, "structure": {"cell": {"a": 4.582, "c": 15.84}, "sites": [["Th", "3a", 0, 0, 0], ["Mg", "3b", 0, 0, 0.5], ["Ir", "6c", 0, 0, 0.2128], ["H", "18h", 0.1612, 0.8388, 0.396]], "relaxed_in": "r²SCAN", "starting_structure": "a calculated one from the Alexandria database"}, "ground_state": {"method": "r²SCAN", "program": "dft", "energy_above_hull_meV_per_atom": 0, "magnetic_order": "none"}, "notes_on_the_results": {"notes": ["By Löwdin's projections in the DFT code, Ir's d orbitals hold 8.09 electrons, and dxy + dx²−y² − (dxz + dyz)/2 − dz² is −0.07, with z along the axis of Vzz. These counts move charge from anions to cations, so they compare only between sites with like neighbours, and to about 0.03 electron. A positive imbalance makes Vzz more positive, but uneven p orbitals, which aren't counted, often outweigh it.", "The gradient at Ir is less sure than the known error says.", "The remaining notes are on the crystal's structure and ground state.", "At its size, the gap in r²SCAN is typically 20 to 40% too narrow, by our tests, and can be under half the real one."]}, "run_times": {"this_property": ["r²SCAN single point with electric field gradients (10 atoms, 448 k-points): 27 s on 4 vCPUs (Intel Xeon).", "r²SCAN single point (10 atoms, 448 k-points): 4 s on 4 vCPUs (AMD EPYC).", "Together these used 2.1 vCPU-minutes."]}}